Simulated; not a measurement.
{"series": "Nb on Si's site in 4H-SiC, at each charge, as a scatterer of heat", "what_changes": "the charge", "about": "These values are gathered from the members' own records, and the series may have further members that aren't given here. A pair of members is compared in the methods that have both. The methods disagree on it if two put it in opposite orders, each by more than any stated margin, and it's otherwise too close to tell if one is within that margin. Signs are counted likewise. A percentage is null where the mean size is within the margin. Agreement between methods doesn't show that they're right.", "quantities": [{"quantity": "the thermal resistivity that 1e20 defects per cm³ add at 300 K, in m K/kW", "methods_and_checks": ["Each value is from VASP's force constants in that method, our T-matrix for one defect, and phono3py's Boltzmann equation, with our own sum over the three lowest branches. HSE06 and PBEsol take part of their force constants from r²SCAN, so the three aren't independent. Scattering by free carriers is left out, and for dopants that give them the measured added resistivity is typically four times r²SCAN's. For other impurities r²SCAN's is typically off by a factor of 1.6, either way. Both missed our pass mark of 1.5. Defects nearly always lower the conductivity, so the tally of signs says little here."], "members": [{"member": "a charge of +1", "note": "It's at 2a (0, 0, 0).", "r²SCAN": 3.85, "HSE06": 3.8, "PBEsol": 4.21}, {"member": "a charge of 0", "note": "It's rough in r²SCAN, for a reason that its own record gives. It's at 2a (0, 0, 0).", "r²SCAN": 4.58}, {"member": "a charge of −1", "note": "It's rough in every method, for a reason that its own record gives. It's at 2a (0, 0, 0).", "r²SCAN": 4.2, "HSE06": 4.12, "PBEsol": 4.58}], "agreement": {"all methods": {"on_each_member's_sign": {"agree": 2, "disagree": 0}, "on_each_pair's_order": {"agree": 1, "disagree": 0}}, "HSE06 against r²SCAN": {"on_each_member's_sign": {"agree": 2, "disagree": 0}, "on_each_pair's_order": {"agree": 1, "disagree": 0}, "mean_difference": -0.065, "mean_absolute_difference_as_percent_of_the_mean_size": 1.6, "mean_absolute_difference_in_changes_between_members_as_percent_of_their_mean_size": 8.6}, "PBEsol against r²SCAN": {"on_each_member's_sign": {"agree": 2, "disagree": 0}, "on_each_pair's_order": {"agree": 1, "disagree": 0}, "mean_difference": 0.37, "mean_absolute_difference_as_percent_of_the_mean_size": 9.2, "mean_absolute_difference_in_changes_between_members_as_percent_of_their_mean_size": 5.7}}}, {"quantity": "the fall in the conductivity, as a mean over directions, at 300 K with 1e20 defects per cm³, in per cent", "methods_and_checks": ["Each value is from VASP's force constants in that method, our T-matrix for one defect, and phono3py's Boltzmann equation, with our own sum over the three lowest branches. HSE06 and PBEsol take part of their force constants from r²SCAN, so the three aren't independent. Scattering by free carriers is left out, and for dopants that give them the measured added resistivity is typically four times r²SCAN's. For other impurities r²SCAN's is typically off by a factor of 1.6, either way. Both missed our pass mark of 1.5. Defects nearly always lower the conductivity, so the tally of signs says little here."], "members": [{"member": "a charge of +1", "note": "It's at 2a (0, 0, 0).", "r²SCAN": 61.3, "HSE06": 63.3, "PBEsol": 63.6}, {"member": "a charge of 0", "note": "It's rough in r²SCAN, for a reason that its own record gives. It's at 2a (0, 0, 0).", "r²SCAN": 65.4}, {"member": "a charge of −1", "note": "It's rough in every method, for a reason that its own record gives. It's at 2a (0, 0, 0).", "r²SCAN": 63.4, "HSE06": 65.1, "PBEsol": 65.5}], "agreement": {"margin": 1.0, "all methods": {"on_each_member's_sign": {"agree": 2, "disagree": 0}, "on_each_pair's_order": {"agree": 1, "disagree": 0}}, "HSE06 against r²SCAN": {"on_each_member's_sign": {"agree": 2, "disagree": 0}, "on_each_pair's_order": {"agree": 1, "disagree": 0}, "mean_difference": 1.85, "mean_absolute_difference_as_percent_of_the_mean_size": 3.0, "mean_absolute_difference_in_changes_between_members_as_percent_of_their_mean_size": 14.3}, "PBEsol against r²SCAN": {"on_each_member's_sign": {"agree": 2, "disagree": 0}, "on_each_pair's_order": {"agree": 1, "disagree": 0}, "mean_difference": 2.2, "mean_absolute_difference_as_percent_of_the_mean_size": 3.5, "mean_absolute_difference_in_changes_between_members_as_percent_of_their_mean_size": 9.5}}}, {"quantity": "the guest's mean stiffness against being moved alone, as a change in per cent from that of the atom that it replaces", "methods_and_checks": ["Each value is from VASP's force constants in that method, our T-matrix for one defect, and phono3py's Boltzmann equation, with our own sum over the three lowest branches. HSE06 and PBEsol take part of their force constants from r²SCAN, so the three aren't independent. Scattering by free carriers is left out, and for dopants that give them the measured added resistivity is typically four times r²SCAN's. For other impurities r²SCAN's is typically off by a factor of 1.6, either way. Both missed our pass mark of 1.5."], "members": [{"member": "a charge of +1", "note": "It's at 2a (0, 0, 0).", "r²SCAN": 12.0, "HSE06": 12.0, "PBEsol": 13.0}, {"member": "a charge of 0", "note": "It's rough in r²SCAN, for a reason that its own record gives. It's at 2a (0, 0, 0).", "r²SCAN": -17.0}, {"member": "a charge of −1", "note": "It's rough in every method, for a reason that its own record gives. It's at 2a (0, 0, 0).", "r²SCAN": -17.0, "HSE06": -17.0, "PBEsol": -12.0}], "agreement": {"margin": 2.0, "all methods": {"on_each_member's_sign": {"agree": 2, "disagree": 0}, "on_each_pair's_order": {"agree": 1, "disagree": 0}}, "HSE06 against r²SCAN": {"on_each_member's_sign": {"agree": 2, "disagree": 0}, "on_each_pair's_order": {"agree": 1, "disagree": 0}, "mean_difference": 0.0, "mean_absolute_difference_as_percent_of_the_mean_size": 0.0, "mean_absolute_difference_in_changes_between_members_as_percent_of_their_mean_size": 0.0}, "PBEsol against r²SCAN": {"on_each_member's_sign": {"agree": 2, "disagree": 0}, "on_each_pair's_order": {"agree": 1, "disagree": 0}, "mean_difference": 3.0, "mean_absolute_difference_as_percent_of_the_mean_size": 20.7, "mean_absolute_difference_in_changes_between_members_as_percent_of_their_mean_size": 13.8}}}]}